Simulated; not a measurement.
{"formula": "InAs", "space_group": "F-43m", "property": "a dopant's or impurity's charge states, levels and formation energy", "of": {"defect": "Sb on As's site"}, "series": ["Guests on As's site in InAs (F-43m)", "Sb on As's site in different crystals"], "results": {"r²SCAN+rVV10": {"method": {"name": "r²SCAN+rVV10 supercell at one k-point, searched from several starting structures in PBEsol, corrected for its size, and set against HSE06's band edges, with the energies of the states that are stable or nearly so from a larger supercell of 128 atoms at four k-points", "program": "VASP 6.6.1 for the supercells and the alignment of the band edges, and our DFT code for the host's permittivities, gap in HSE06 and competing phases, with our own scripts for the search, the relaxations and the size correction", "known_error": "As it's run here, against 16 measured levels of s and p elements on a site (12 in Si or Ge), this method was 0.09 eV off on average, or 7% of the gap (34% at worst), where guessing mid-gap is 31% off. That passed our mark. It gave no value for 2 more. For impurities of all sorts it missed our pass mark in Ge, since it lacked over a fifth of the levels and it often mistook the change from one guest to another: 29 levels were 24% of the gap off on average, and mostly too high. The tests of the method as it's run here weren't blind: the calculation, and our rules for which values count, were refined after results on those cases had been seen, though nothing was fitted to them. Formation energies were checked only for 8 interstitial 3d metals in Si, and were 0.43 eV (16%) from measured ones on average, and mostly too low.", "formation_energies": "They are VASP's, all lowered by 0.01 eV, which is our DFT code's difference from it on single points at a charge of 0, each with its own elements. That is because VASP's PAW files here are lighter."}, "values": {"host_band_gap_in_HSE06_eV": 0.43, "stable_charges": [0], "transition_levels": [], "formation_energy_with_fermi_level_at_valence_band_top_eV": {"0": 0.17}, "formation_energy_with_fermi_level_in_mid_gap_eV": 0.17, "growth_for_these_energies": {"favours_the_defect": "most", "chemical_potentials_from_elements_at_0_K_eV": {"Sb": -0.41, "As": -0.72}, "in_equilibrium_with": ["solid InSb from the Materials Project"]}}, "bader_charges": {"method": "Bader's partition of r²SCAN+rVV10's density in our DFT code, on VASP's structures and spins, in units of e. They are usually much smaller than formal charges.", "by_the_cell's_charge": {"0": {"guest": -0.57, "atom_that_it_replaces": -0.84, "nearest_neighbours": [{"element": "In", "count": 4, "mean_charge": 0.76, "in_the_perfect_crystal": 0.84}]}}}, "second_code": {"method": "Our DFT code repeated the stable states in r²SCAN+rVV10 as single points on VASP's structures and spins, with its own PAW files and its own energies of the elements. It then searched each for a lower electronic state, with the spin free and the atoms held. The structures, the band edges, any change in a larger supercell and any hydrogen-like estimate are taken from the first calculation, so those aren't checked.", "formation_energy_from_the_elements_in_mid_gap": {"VASP_eV": 0.49, "dft_eV": 0.48, "difference_as_percent": -2.2}, "search_by_charge": {"0": "It found no state more than 0.05 eV lower."}}}, "HSE06": {"method": {"name": "HSE06 supercell at one k-point, with the atoms relaxed from where r²SCAN+rVV10 left them after a search in PBEsol, and corrected for its size, with r²SCAN+rVV10's changes of energy in a larger supercell of 128 atoms at four k-points", "program": "Our DFT code, after the semilocal runs in VASP 6.6.1, with our own scripts for the search, the relaxations and the size correction", "known_error": "As it's run here, against 18 measured levels of s and p elements on a site (13 in Si or Ge), this method was 0.08 eV off on average, or 9% of the gap (36% at worst), and mostly too high, where guessing mid-gap is 32% off. That passed our mark. For impurities of all sorts it missed our pass mark in Ge, since it lacked over a fifth of the levels and it often mistook the change from one guest to another: 30 levels were 24% of the gap off on average, and mostly too high. The tests of the method as it's run here weren't blind: the calculation, and our rules for which values count, were refined after results on those cases had been seen, though nothing was fitted to them."}, "values": {"host_band_gap_eV": 0.43, "stable_charges": [0], "transition_levels": []}}, "DD-RSH-CAM": {"method": {"name": "DD-RSH-CAM supercell at one k-point, with the atoms relaxed from where r²SCAN+rVV10 left them after a search in PBEsol, and corrected for its size, with r²SCAN+rVV10's changes of energy in a larger supercell of 128 atoms at four k-points", "program": "Our DFT code, after the semilocal runs in VASP 6.6.1, with our own scripts for the search, the relaxations and the size correction", "known_error": "As it's run here, against 16 measured levels of s and p elements on a site (13 in Si or Ge), this method was 0.10 eV off on average, or 10% of the gap (42% at worst), and mostly too high, where guessing mid-gap is 31% off. That passed our mark. It gave no value for 2 more. For impurities of all sorts it missed our pass mark in Ge, since it lacked over a fifth of the levels and it often mistook the change from one guest to another: 30 levels were 23% of the gap off on average, and mostly too high. The tests of the method as it's run here weren't blind: the calculation, and our rules for which values count, were refined after results on those cases had been seen, though nothing was fitted to them."}, "values": {"host_band_gap_eV": 0.53, "stable_charges": [0], "transition_levels": []}}}, "agreement": "The functionals r²SCAN+rVV10, HSE06 and DD-RSH-CAM agree that this defect stays neutral, with no donor or acceptor level. These results aren't independent: the hybrids start from r²SCAN+rVV10's structures and spins, or from each other's, and try no other charge, and r²SCAN+rVV10 takes HSE06's band edges.", "formation_energy_from_the_elements_in_mid_gap": {"about": "The guest comes from its element at 0 K, and any atom that it replaces returns to its own, so no compound limits their chemical potentials. The Fermi level is in the middle of HSE06's gap, and each method has its own lowest charge there. The elements have r²SCAN's structures and magnetic orders in each method, but for weak moments and moves worth under 0.05 eV, and any change that r²SCAN found in a larger supercell is added in each. Unless it's noted otherwise, the r²SCAN and rev-vdW-DF2 values are VASP's, shifted by our DFT code's difference from it on single points in r²SCAN. The HSE06 value comes from the same code and supercells as its levels, with no dispersion forces. The rev-vdW-DF2 value comes from single points in VASP on r²SCAN's structures and spins, at each charge within 0.5 eV of the lowest in r²SCAN. HSE06's and rev-vdW-DF2's formation energies haven't been checked against measurements.", "r²SCAN+rVV10": {"program": "VASP, shifted towards our DFT code", "charge": 0, "energy_eV": 0.48}, "HSE06": {"program": "our DFT code", "charge": 0, "energy_eV": 0.47, "by_charge_with_fermi_level_at_valence_band_top_eV": {"0": 0.47}}, "rev-vdW-DF2": {"program": "VASP, shifted towards our DFT code", "charge": 0, "energy_eV": 0.56}, "agreement": {"on_the_sign": "they agree", "spread_eV": 0.09, "spread_as_percent_of_the_mean_size": 18}}, "explaining_quantities": {"about": "These are for the first supercell, and the charges that came out stable, except those whose energy is only an estimate. Each functional relaxes from the last one's structure, and stops once it's predicted to gain under 8 meV more (16 in r²SCAN, after its first step), so distances may be a few hundredths of an Å off its own minimum, or still the last one's. One k-point can split bonds that should be equal, by as much as 6% for a soft centre in a narrow gap, and so a splitting of that size doesn't show a real distortion. A guest's move off its site may be false too. Orbitals are Kohn–Sham ones at the supercell's one k-point, which misses the band edges, and count from that functional's own valence-band top with no correction for the cell's charge, so they aren't transition levels. The nearest atoms needn't all be bonded.", "host_band_edges_on_r²SCAN+rVV10's_structure_with_the_mean_potentials_aligned": {"r²SCAN+rVV10": {"valence_band_top_eV": 0.0, "conduction_band_bottom_eV": 0.13}, "HSE06": {"valence_band_top_eV": -0.16, "conduction_band_bottom_eV": 0.26}}, "host_static_permittivity_in_HSE06_principal_values": [14.7, 14.7, 14.7], "r²SCAN+rVV10": {"moments_and_shares": "within VASP's atomic spheres", "nearest_atoms_of_the_replaced_atom_Å": {"In": [2.63, 2.63, 2.64, 2.64]}, "by_charge": {"0": {"no_atom_moved_in_this_functional": true, "nearest_atoms_Å": {"In": [2.75, 2.75, 2.75, 2.76]}, "guest_off_its_site_Å": 0.0, "largest_move_of_a_host_atom_Å": 0.12, "the_cell's_moment_μB": 0, "highest_filled_orbital": {"eV": -0.05, "percent_on_the_guest": 5}, "lowest_empty_orbital": {"eV": 1.56, "percent_on_the_guest": 1}}}}, "HSE06": {"moments_and_shares": "Hirshfeld's and Voronoi's, in our DFT code", "nearest_atoms_of_the_replaced_atom_Å": {"In": [2.63, 2.63, 2.64, 2.64]}, "by_charge": {"0": {"no_atom_moved_in_this_functional": true, "nearest_atoms_Å": {"In": [2.75, 2.75, 2.75, 2.76]}, "guest_off_its_site_Å": 0.0, "largest_move_of_a_host_atom_Å": 0.12, "the_cell's_moment_μB": 0, "highest_filled_orbital": {"eV": -0.11, "percent_on_the_guest": 6}, "lowest_empty_orbital": {"eV": 1.96, "percent_on_the_guest": 1}}}}, "DD-RSH-CAM": {"moments_and_shares": "Hirshfeld's and Voronoi's, in our DFT code", "nearest_atoms_of_the_replaced_atom_Å": {"In": [2.63, 2.63, 2.64, 2.64]}, "by_charge": {"0": {"no_atom_moved_in_this_functional": true, "nearest_atoms_Å": {"In": [2.75, 2.75, 2.75, 2.76]}, "guest_off_its_site_Å": 0.0, "largest_move_of_a_host_atom_Å": 0.12, "the_cell's_moment_μB": 0, "highest_filled_orbital": {"eV": -0.1, "percent_on_the_guest": 6}, "lowest_empty_orbital": {"eV": 2.04, "percent_on_the_guest": 1}}}}}, "structure": {"host": {"relaxed_in": "r²SCAN+rVV10", "relaxed_by": "our DFT code", "cell": {"a": 6.082}, "sites": [["In", "4a", 0, 0, 0], ["As", "4c", 0.25, 0.25, 0.25]], "starting_structure": "a measured one from the Crystallography Open Database"}, "defect_in_r²SCAN+rVV10": {"supercell_vectors_Å": [[9.123, 0.0, -9.123], [0.0, 9.123, -9.123], [9.123, 9.123, 0.0]], "the_16_nearest_atoms_from_the_guest_by_charge_Å": {"0": [["In", -1.59, -1.59, -1.58], ["In", 1.59, -1.59, 1.59], ["In", 1.59, 1.59, -1.59], ["In", -1.59, 1.59, 1.59], ["As", 0.01, 3.05, 3.06], ["As", -0.01, 3.05, -3.06], ["As", 3.06, 3.06, 0.01], ["As", 3.05, -0.01, -3.06], ["As", -3.06, 3.05, -0.01], ["As", -3.06, 0.0, -3.06], ["As", 3.06, 0.0, 3.06], ["As", 3.05, -3.06, -0.01], ["As", -0.01, -3.06, 3.06], ["As", 0.0, -3.06, -3.06], ["As", -3.06, -0.01, 3.06], ["As", -3.06, -3.06, 0.01]]}}}, "notes": {"on all the methods": ["Charges from +2 to −2 were calculated, in a supercell of 54 atoms whose images lie 12.9 Å apart. There, at one mean-value k-point, away from Γ, VASP relaxed 18 defect structures with PBEsol, and then, with r²SCAN+rVV10, the best at each charge that the defect held. A relaxation stops, often at its first step in the second functional, once it is predicted to gain under 4 meV more in the first or 8 meV in the second (16 after its first step), and that gain is counted. One that runs out of steps may have up to 50 meV left. The size correction (after Kumagai and Oba) uses a static permittivity of 14.7, from our DFT code's perturbation theory with HSE06. Of the structures in PBEsol, 4 began from random distortions, at a charge of 0. Where PBEsol left other forms near the best there, the lowest few were relaxed in r²SCAN+rVV10 too. That stage found no clearly lower state that is counted.", "At a charge of 0, it has 4 In at 2.75 Å, where As had 4 In at 2.63 Å.", "An electron that might trap itself beside it wasn't sought.", "Only the nearest neighbours are listed, so longer bonds may be left out.", "Every value leaves out spin–orbit coupling, which in r²SCAN+rVV10 narrows the host's gap by 0.11 eV (80%).", "The host was relaxed with its symmetry kept. On a coarser k-mesh that both codes took, VASP's gap with the supercell's PAW files differs from our DFT code's in HSE06 by −0.006 eV (−1.5%), and in DD-RSH-CAM by −0.042 eV (−7.8%). The conduction-band bottom is set by our DFT code's gap, so depths below it from VASP's cells would change by as much against VASP's own.", "DD-RSH-CAM's share of exact exchange comes from the electronic permittivity in HSE06, since r²SCAN nearly closes the gap, and wasn't made self-consistent. Fitted to the screening in the random-phase approximation on r²SCAN's bands, its inverse range is 1.17 Å⁻¹.", "Spin–orbit coupling closes the host's gap in r²SCAN, or nearly does, and may invert its bands, so that gap's change may understate how far the edges move.", "The search can still miss a lower structure. In 91 settled defects of a random sample, twelve further random starting structures at each charge that they held lowered the least energy at some Fermi level by over 0.1 eV in 11, in r²SCAN's first supercell. The median of those falls was 0.4 eV (17% of the gap), and the largest 1.9 eV. Counting unstable charges too, 27 of 424 states fell by over 0.1 eV. This record's values include no such further random structures.", "To scale any error here, 0.1 eV is 23% of this crystal's gap in HSE06. The tests and other runs of ours that the methods' notes cite mostly used earlier builds of the programs."], "on r²SCAN+rVV10": ["Aligned by the mean electrostatic potential, HSE06's valence-band top lies 0.16 eV below r²SCAN+rVV10's, and its conduction-band bottom 0.14 eV above r²SCAN+rVV10's, whose gap is 0.13 eV with the supercell's settings. Unless it is said below, a deep level stays put while those edges move, so its depth changes by that edge's shift.", "With r²SCAN+rVV10, VASP also relaxed the states that are stable or nearly so in a larger supercell, of 128 atoms whose images lie 17.2 Å apart, and corrected them likewise. That changed their energies by −0.03 eV at 0. In that cell they and the perfect crystal were last relaxed with four k-points in place of one, which by itself changed their energies by up to 0.01 eV. The results include those changes, while the structures are the first cell's. Any other charge takes the change of the nearest one that was repeated. Counting from the valence-band top, the first cell alone gave no level in the gap.", "The defect is neutral at every Fermi level, with no level in the gap.", "The chemical potentials rest on energies at 0 K in r²SCAN+rVV10, by our DFT code, of the elements, the host and any competing phases, each relaxed within its symmetry and searched for lower magnetic states in small cells. Those phases were picked from lists of known and predicted crystals by earlier calculations and learned potentials' estimates, so one may have been missed. Unmeasured cells that seem to be only the host with a little of the guest weren't counted.", "The formation energy depends only on the difference between the two chemical potentials, and other pairs may give the same."], "on HSE06": ["Our DFT code then relaxed the perfect cell and one of the defect's structures in HSE06, on the same lattice but without dispersion forces. The perfect cell's atoms hardly moved. The valence-band top is the perfect cell's highest level, moved by HSE06's step from its k-point to the true top, and the gap of 0.4 eV is HSE06's by our DFT code.", "At each structure's end our DFT code searched for a lower electronic state, with the net spin free. The atoms were held in that search, so it can miss a state that is lower only once they have moved. For the states that count it found none more than 0.03 eV lower.", "With r²SCAN+rVV10, VASP also relaxed the states that are stable or nearly so in a larger supercell, of 128 atoms whose images lie 17.2 Å apart, and corrected them likewise. That changed their energies by −0.03 eV at 0. In that cell they and the perfect crystal were last relaxed with four k-points in place of one, which by itself changed their energies by up to 0.01 eV. HSE06 wasn't run in that cell, and its energies at those charges are given the same changes. Any other charge takes the change of the nearest one that was repeated.", "The defect is neutral at every Fermi level, with no level found in the gap. No positive state was found to be stable in the gap. No negative state was found to be stable in the gap.", "Counting from the valence-band top, the study from r²SCAN+rVV10's energies, in the same gap, has no level in the gap.", "The defect's own relaxation in HSE06 gained 0.00 eV at 0."], "on DD-RSH-CAM": ["Our DFT code then relaxed the perfect cell and one of the defect's structures in DD-RSH-CAM, on the same lattice but without dispersion forces. The perfect cell's atoms hardly moved. The valence-band top is the perfect cell's highest level, moved by DD-RSH-CAM's step from its k-point to the true top, and the gap of 0.5 eV is DD-RSH-CAM's by our DFT code. DD-RSH-CAM's share of exact exchange falls from 100% at short range to 8% at long range, which is the inverse of the crystal's electronic permittivity, and is half way between at 0.4 Å.", "At each structure's end our DFT code searched for a lower electronic state, with the net spin free. The atoms were held in that search, so it can miss a state that is lower only once they have moved. For the states that count it found none more than 0.03 eV lower.", "With r²SCAN+rVV10, VASP also relaxed the states that are stable or nearly so in a larger supercell, of 128 atoms whose images lie 17.2 Å apart, and corrected them likewise. That changed their energies by −0.03 eV at 0. In that cell they and the perfect crystal were last relaxed with four k-points in place of one, which by itself changed their energies by up to 0.01 eV. DD-RSH-CAM wasn't run in that cell, and its energies at those charges are given the same changes. Any other charge takes the change of the nearest one that was repeated.", "The defect is neutral at every Fermi level, with no level found in the gap. No positive state was found to be stable in the gap. No negative state was found to be stable in the gap.", "Counting from the valence-band top, the study from r²SCAN+rVV10's energies, in HSE06's gap of 0.4 eV, has no level in the gap.", "The defect's own relaxation in DD-RSH-CAM gained 0.00 eV at 0."]}, "run_times": ["HSE06 single point, with a search for lower states, in our DFT code (54 atoms): 255 s on 8 vCPUs (AMD EPYC).", "HSE06 relaxation, with a search for lower states, in our DFT code (54 atoms): 146 s on 8 vCPUs (AMD EPYC).", "HSE06 band edges of the host in our DFT code (2 atoms): 5 s on 16 vCPUs (AMD EPYC).", "HSE06 relaxation, with a search for lower states, in our DFT code (54 atoms): 11 s on one H200.", "DD-RSH-CAM single point, with a search for lower states, in our DFT code (54 atoms): 230 s on 8 vCPUs (AMD EPYC).", "DD-RSH-CAM relaxation, with a search for lower states, in our DFT code (54 atoms): 110 s on 8 vCPUs (AMD EPYC).", "DD-RSH-CAM band edges of the host in our DFT code (2 atoms): 8 s on 16 vCPUs (AMD EPYC).", "DD-RSH-CAM relaxation, with a search for lower states, in our DFT code (54 atoms): 19 s on one H200.", "HSE06 single point of a reference in our DFT code, 2 runs (2 atoms): 18 to 28 s each on 8 vCPUs (AMD EPYC).", "r²SCAN+rVV10 single point, with a search for lower states, in our DFT code, 2 runs (54 atoms): 44 to 96 s each on 8 vCPUs (AMD EPYC, Intel Xeon).", "r²SCAN+rVV10 single point of a reference in our DFT code, 2 runs (2 atoms): 8 to 18 s each on 8 vCPUs (Intel Xeon)."]}